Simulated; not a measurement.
{"conductor": "Mo (bcc)", "grain_boundary": "asymmetric 61.9° boundary (1 -5 5)/(-7 -1 1) (Σ17)", "guest": "O", "series": ["One O atom in each repeat of the asymmetric 61.9° boundary (1 -5 5)/(-7 -1 1) (Σ17) of Mo (bcc)"], "method_of_the_energies": "Plane-wave PAW DFT in our DFT code, at 0 K, without vibrations or spin–orbit coupling. The periodic cell has 276 atoms, and two boundaries about 15 Å apart, which an inversion makes alike. r²SCAN relaxed its atoms (to 0.015 eV/Å, on a coarser mesh, and without the program's test for saddles) and its third vector. The energies are single points on a mesh of 14 k-points in the whole zone, in a single layer along the normal, with a Gaussian smearing of 0.15 eV extrapolated to none, and with the search for lower electronic states on. Those in PBEsol and RPBE are on r²SCAN's structures, scaled evenly to each method's own bulk volume. The plane waves fade out smoothly around 540 eV in r²SCAN, 510 eV in PBEsol and 510 eV in RPBE. The segregation energy is the cost of moving the guest to the boundary from the perfect crystal, so a negative one favours the boundary. In the perfect crystal the guest has the lowest of 3 forms that r²SCAN relaxed, in holes that a learned potential proposed or in an atom's place. That cell is fixed, and has 144 sites and 64 k-points. Any of the host's atoms that are gained or lost count at the bulk's energy. The clean boundary has the same cutoffs and k-points.", "method_of_the_resistance": "Landauer transmission at zero bias between two semi-infinite perfect crystals, from plane-wave PAW DFT in our DFT code, in r²SCAN, PBEsol and LAK (the meta-GGA of Lebeda, Aschebrock and Kümmel), all on one structure. The junction's potential comes from a slab of 411 atoms, with about 15 Å or more of each crystal, k-points that span 38 Å or more, a Gaussian smearing of 0.1 eV and no search for lower electronic states. Each crystal's potential comes from a bulk run of its own. The plane waves fade out smoothly around 540 eV in r²SCAN, 510 eV in PBEsol and 570 eV in LAK. The conductance per area, G, is averaged over the electrons' energies at 300 K, with the atoms at rest, and is summed over 38 inequivalent k-points in r²SCAN, on a fixed mesh of 12×6. With G₁ and G₂ the perfect crystals' ballistic conductances, the specific resistance is 1/G − (1/G₁ + 1/G₂)/2, a formula that takes the arriving electrons' directions to be randomised. 1 fΩ m² is 10⁻¹⁵ Ω m². The junction is one boundary of the periodic cell, cut midway to the next on each side, and not relaxed again. The program's second, refined self-consistent run was left out.", "structure_found_by": "The clean boundary is the lowest that r²SCAN relaxed after a search on learned potentials. The learned potential PET-MAD relaxed one O atom in each of 236 of the boundary's holes, which gave 60 unlike sites that lie within 4 Å of its plane and beside a disturbed atom. This series takes that potential's three lowest, and others spread evenly over its ranks. This one was number 51 from the lowest, and r²SCAN relaxed it, with no annealing. The guests repeat with the cell.", "tests": "For three lone O and C atoms at such boundaries in Ru and Cu, finer meshes at the boundary changed the segregation energy by at most 0.025 eV (2.5%). A finer sum over k-points, with 15 Å of each crystal in place of 11, changed the added resistance by at most 3% of itself. Thicker grains weren't tested with a guest. Without one, grains about 1.7 times as thick changed the resistance by 7% in MoSi2, by 4% in Cu and by under 2% in seven other conductors. On 15 ordered grain boundaries in 11 conductors, 25 Å of each crystal in the slab changed the resistance by at most 0.5%. As a second code, SIESTA with TBtrans repeated 21 of our smaller general boundaries and faults in PBEsol, on the same structures and by the same formula. Of those, 9 had guests, and all were drawn at random. Our DFT code's whole resistance differed from SIESTA's by a median 0.9%, and by at most 19%.", "lab_check": "We found no usable measurement of what a known amount of an impurity adds to a boundary's resistance. On elemental metals' clean boundaries this method missed its lab check, as in earlier studies, since real polycrystals resisted up to several times as much. These energies haven't been compared with measurements.", "geometry": {"chosen": "At random, from the boundaries with unlike planes on the two sides that fit a small periodic cell, are turned by over 15° and lie over 10° from a symmetric one, leaving out those near Σ3 to Σ11. It stands for a general boundary, but isn't a draw from a real film's.", "lower grain": {"plane": "(1 -5 5)", "along_x": "[0 -1 -1]"}, "upper grain": {"plane": "(-7 -1 1)", "along_x": "[0 -1 -1]"}, "disorientation_deg": 61.9, "that_smallest_equivalent_rotation's_axis_from_the_boundary's_normal_deg": 37, "sigma": 17, "largest_strain_of_either_grain_in_the_plane_percent": 0.0, "r²SCAN_lattice_constants_A": [3.151, 3.151, 3.151]}, "guests_per_nm2": 0.71, "segregation_energy_eV": {"r²SCAN": -0.82, "PBEsol": -0.79, "RPBE": -0.81}, "resistance": {"r²SCAN": {"specific_resistance_fOhm_m2": 0.937, "conductance_per_fOhm_m2": 0.5655, "perfect_crystal's_ballistic_conductance_per_fOhm_m2": {"lower grain": 1.17, "upper grain": 1.24}, "percent_of_channels_reflected": {"lower grain": 51.7, "upper grain": 54.3}, "percent_that_must_reflect_for_want_of_a_channel_at_the_same_wavevector_of_this_cell": {"lower grain": 4.0, "upper grain": 9.0}, "change_in_the_resistance_on_every_other_k_point_percent": 0.5}, "PBEsol": {"specific_resistance_fOhm_m2": 0.893, "conductance_per_fOhm_m2": 0.5892, "perfect_crystal's_ballistic_conductance_per_fOhm_m2": {"lower grain": 1.21, "upper grain": 1.28}, "percent_of_channels_reflected": {"lower grain": 51.4, "upper grain": 53.8}, "percent_that_must_reflect_for_want_of_a_channel_at_the_same_wavevector_of_this_cell": {"lower grain": 4.0, "upper grain": 9.0}, "change_in_the_resistance_on_every_other_k_point_percent": 0.0}, "LAK": {"specific_resistance_fOhm_m2": 0.998, "conductance_per_fOhm_m2": 0.5386, "perfect_crystal's_ballistic_conductance_per_fOhm_m2": {"lower grain": 1.13, "upper grain": 1.2}, "percent_of_channels_reflected": {"lower grain": 52.4, "upper grain": 55.1}, "percent_that_must_reflect_for_want_of_a_channel_at_the_same_wavevector_of_this_cell": {"lower grain": 4.0, "upper grain": 10.0}, "change_in_the_resistance_on_every_other_k_point_percent": 1.6}}, "its_range_across_methods_as_percent_of_their_mean": 11.1, "resistivity_that_one_such_boundary_across_a_line_every_10_nm_would_add_uOhm_cm": {"r²SCAN": 9.37, "PBEsol": 8.93, "LAK": 9.98}, "the_clean_boundary": {"r²SCAN_energy_J_m2": 1.98, "specific_resistance_fOhm_m2": {"r²SCAN": 0.952, "PBEsol": 0.899, "LAK": 1.02}}, "added_resistance": {"fOhm_m2": {"r²SCAN": -0.015, "PBEsol": -0.006, "LAK": -0.027}, "as_percent_of_the_clean": {"r²SCAN": -1.6, "PBEsol": -0.6, "LAK": -2.7}, "agreement": "It's within our margin of 1.5% in some of the methods.", "fOhm_m2_on_every_other_k_point": {"r²SCAN": -0.012, "PBEsol": -0.003, "LAK": -0.025}}, "the_boundary": {"about": "In r²SCAN, against the perfect crystal with as many atoms. An atom is disturbed if its dozen or so nearest neighbours lie, as a root mean square, over 0.27 Å from their places on either side. Those counts, the distances and the holes are of the host's atoms alone. A guest's neighbours reach to 1.25 times its shortest bond to another element, allowing for the atoms' sizes.", "guests": [{"height_over_the_boundary's_plane_A": 2.1, "neighbours_A": [["Mo", 2.0], ["Mo", 2.01], ["Mo", 2.11], ["Mo", 2.26], ["Mo", 2.28]], "Voronoi_volume_A3": 12.0, "Bader_charge_e": -1.25}], "the_guest_in_the_bulk": {"sort": "an added atom", "neighbours_A": [["Mo", 1.94], ["Mo", 1.94], ["Mo", 2.12], ["Mo", 2.2], ["Mo", 2.28], ["Mo", 2.42]], "Voronoi_volume_A3": 9.8, "Bader_charge_e": -1.28}, "farthest_that_a_host_atom_moved_A": 1.2, "with_the_guests": {"repeat's_area_A2": 141.8, "excess_volume_A3_per_A2": 0.31, "disturbed_atoms_per_nm2": 29.6, "thickness_of_their_layer_A": 6.5, "change_in_pairs_within_3.8_A_per_nm2": {"Mo–Mo": -12.7}, "shortest_distances_A": {"Mo–Mo": {"here": 2.41, "in_the_bulk": 2.73}}, "roomiest_hole's_distance_to_its_atoms_A": {"here": 2.29, "in_the_bulk": 1.76}}, "clean": {"repeat's_area_A2": 141.8, "excess_volume_A3_per_A2": 0.24, "disturbed_atoms_per_nm2": 29.6, "thickness_of_their_layer_A": 5.2, "change_in_pairs_within_3.8_A_per_nm2": {"Mo–Mo": -5.6}, "shortest_distances_A": {"Mo–Mo": {"here": 2.39, "in_the_bulk": 2.73}}, "roomiest_hole's_distance_to_its_atoms_A": {"here": 2.19, "in_the_bulk": 1.76}}}, "structure": {"repeat_in_the_plane_A": [[8.9117, 0.0, 0.0], [2.2279, 15.9106, 0.0]], "lower_crystal": {"fills_the_heights_below_A": -0.11, "vectors_A": [[-4.4558, 0.0, 0.0], [-2.2279, -15.9106, 0.0], [2.2279, 1.5599, 0.2206]], "atoms_A": [["Mo", 7.798, 7.955, 0.0]]}, "atoms_between_A": [["Mo", 7.798, 7.956, 0.0], ["Mo", 3.342, 7.955, 0.0], ["Mo", 5.568, 9.509, 0.222], ["Mo", 10.022, 9.51, 0.223], ["Mo", 7.795, 11.065, 0.444], ["Mo", 3.338, 11.064, 0.445], ["Mo", 5.566, 12.623, 0.668], ["Mo", 10.021, 12.623, 0.669], ["Mo", 7.795, 14.185, 0.881], ["Mo", 3.338, 14.185, 0.883], ["Mo", 10.026, 15.754, 1.089], ["Mo", 5.571, 15.753, 1.089], ["Mo", 5.576, 1.419, 1.301], ["Mo", 1.119, 1.421, 1.302], ["Mo", 7.803, 2.988, 1.528], ["Mo", 3.348, 2.99, 1.528], ["Mo", 5.573, 4.547, 1.769], ["Mo", 1.115, 4.546, 1.771], ["Mo", 7.8, 6.092, 2.008], ["Mo", 3.343, 6.09, 2.01], ["Mo", 1.112, 7.641, 2.233], ["Mo", 5.568, 7.64, 2.234], ["Mo", 3.339, 9.197, 2.433], ["Mo", 7.793, 9.198, 2.436], ["Mo", 10.018, 10.753, 2.66], ["Mo", 5.563, 10.752, 2.661], ["Mo", 3.338, 12.306, 2.879], ["Mo", 7.789, 12.308, 2.885], ["Mo", 10.017, 13.87, 3.08], ["Mo", 5.572, 13.869, 3.08], ["Mo", 3.344, 15.443, 3.262], ["Mo", 7.8, 15.446, 3.266], ["Mo", 7.808, 1.118, 3.472], ["Mo", 3.356, 1.118, 3.472], ["Mo", 1.125, 2.697, 3.717], ["Mo", 5.578, 2.693, 3.719], ["Mo", 3.349, 4.253, 3.992], ["Mo", 7.798, 4.25, 3.995], ["Mo", 1.115, 5.789, 4.28], ["Mo", 5.569, 5.79, 4.28], ["Mo", 7.794, 7.311, 4.448], ["Mo", 3.338, 7.312, 4.45], ["Mo", 10.02, 8.883, 4.64], ["Mo", 5.563, 8.885, 4.643], ["Mo", 7.787, 10.465, 4.857], ["Mo", 3.33, 10.465, 4.858], ["Mo", 10.012, 12.011, 5.118], ["Mo", 5.559, 12.013, 5.128], ["Mo", 3.332, 13.553, 5.274], ["Mo", 7.792, 13.566, 5.312], ["Mo", 10.019, 15.136, 5.423], ["Mo", 5.583, 15.13, 5.424], ["Mo", 1.144, 0.808, 5.59], ["Mo", 5.599, 0.808, 5.607], ["Mo", 7.816, 2.408, 5.87], ["Mo", 3.361, 2.405, 5.877], ["Mo", 1.12, 3.957, 6.213], ["Mo", 5.567, 3.948, 6.226], ["Mo", 7.79, 5.473, 6.598], ["Mo", 3.338, 5.467, 6.606], ["Mo", 7.79, 8.479, 6.666], ["Mo", 3.333, 8.476, 6.668], ["Mo", 5.563, 6.976, 6.896], ["Mo", 1.106, 6.973, 6.9], ["Mo", 5.544, 10.091, 7.066], ["Mo", 9.999, 10.089, 7.068], ["Mo", 3.309, 11.695, 7.365], ["Mo", 7.77, 11.7, 7.368], ["Mo", 3.313, 14.874, 7.512], ["Mo", 9.995, 13.329, 7.556], ["Mo", 5.558, 13.344, 7.563], ["Mo", 7.851, 14.926, 7.635], ["Mo", 3.412, 0.519, 7.67], ["Mo", 7.844, 0.585, 7.7], ["Mo", 1.141, 2.004, 7.943], ["Mo", 5.611, 1.995, 7.966], ["Mo", 7.787, 3.507, 8.434], ["Mo", 3.344, 3.46, 8.455], ["Mo", 1.085, 4.998, 8.875], ["Mo", 5.537, 5.004, 8.884], ["Mo", 7.726, 9.314, 8.928], ["Mo", 3.281, 9.308, 8.931], ["Mo", 9.969, 11.359, 9.34], ["Mo", 5.497, 11.392, 9.341], ["Mo", 3.286, 6.63, 9.496], ["Mo", 7.74, 6.625, 9.5], ["Mo", 7.774, 13.371, 9.633], ["Mo", 3.242, 13.416, 9.661], ["Mo", 2.198, 0.03, 9.722], ["Mo", 9.923, 15.604, 10.026], ["Mo", 9.952, 8.823, 10.241], ["Mo", 5.5, 8.828, 10.243], ["Mo", 0.949, 2.307, 10.446], ["Mo", 5.54, 2.323, 10.448], ["Mo", 7.716, 11.065, 10.792], ["Mo", 3.27, 11.063, 10.798], ["Mo", 3.251, 4.304, 10.896], ["Mo", 7.722, 4.326, 10.907], ["Mo", 5.487, 13.332, 11.115], ["O", 5.797, 15.588, 11.146], ["Mo", 9.939, 13.235, 11.183], ["Mo", 5.489, 6.43, 11.275], ["Mo", 1.035, 6.428, 11.276], ["Mo", 7.777, 15.484, 11.442], ["Mo", 3.089, 15.452, 11.701], ["Mo", 3.264, 8.559, 11.82], ["Mo", 7.709, 8.56, 11.824], ["Mo", 3.254, 1.785, 11.886], ["Mo", 7.686, 1.789, 11.94], ["Mo", 5.49, 10.766, 12.29], ["Mo", 9.941, 10.736, 12.311], ["Mo", 5.477, 3.98, 12.386], ["Mo", 1.022, 3.992, 12.417], ["Mo", 7.707, 12.963, 12.732], ["Mo", 3.242, 12.94, 12.753], ["Mo", 3.254, 6.134, 12.82], ["Mo", 7.704, 6.137, 12.824], ["Mo", 9.907, 15.164, 13.136], ["Mo", 5.463, 15.16, 13.185], ["Mo", 9.936, 8.275, 13.329], ["Mo", 5.479, 8.277, 13.333], ["Mo", 5.481, 1.441, 13.507], ["Mo", 0.999, 1.462, 13.533], ["Mo", 7.704, 10.451, 13.822], ["Mo", 3.251, 10.446, 13.831], ["Mo", 3.253, 3.615, 13.934], ["Mo", 7.697, 3.633, 13.956], ["Mo", 5.474, 12.654, 14.233], ["Mo", 9.928, 12.647, 14.254], ["Mo", 1.022, 5.8, 14.415], ["Mo", 5.47, 5.805, 14.415], ["Mo", 7.699, 14.862, 14.619], ["Mo", 3.245, 14.848, 14.669], ["Mo", 3.245, 7.971, 14.905], ["Mo", 7.705, 7.97, 14.905], ["Mo", 3.239, 1.145, 15.022], ["Mo", 7.699, 1.139, 15.04], ["Mo", 5.472, 10.142, 15.359], ["Mo", 9.931, 10.147, 15.382]], "upper_crystal": {"fills_the_heights_above_A": 15.425, "vectors_A": [[-4.4558, 0.0, 0.0], [2.228, -15.9106, 0.0], [0.0, -6.8634, 0.2206]], "atoms_A": [["Mo", 9.927, 10.168, 15.315]]}}, "run_times": ["relaxations of the guest in the boundary's holes, on the learned potential PET-MAD (276 atoms): 1,483 s on 32 vCPUs (AMD EPYC).", "r²SCAN relaxation of the boundary with its guest, in our DFT code (276 atoms): 26 s on one H200.", "r²SCAN single points of the grains' perfect crystals, in our DFT code (1 atoms): 9 s on one H200.", "r²SCAN relaxation of the clean boundary, in our DFT code (274 atoms): 12 s on one H200.", "relaxations of the guest in the perfect crystal's holes, on the learned potential PET-MAD (145 atoms): 72 s on 32 vCPUs (AMD EPYC).", "r²SCAN relaxation of the guest in the perfect crystal, in our DFT code, 3 runs (144 to 145 atoms): 22 to 33 s each on one H200.", "r²SCAN single point of the perfect supercell, in our DFT code, 2 runs (144 atoms): 8 to 79 s each on one H200.", "r²SCAN single point of the guest in the perfect crystal, in our DFT code (145 atoms): 90 s on one H200.", "PBEsol relaxation of the bulk, in our DFT code (1 atoms): 7 s on 16 vCPUs (AMD EPYC).", "PBEsol single point of the guest in the perfect crystal, in our DFT code (145 atoms): 57 s on one H200.", "PBEsol single point of the perfect supercell, in our DFT code (144 atoms): 38 s on one H200.", "RPBE relaxation of the bulk, in our DFT code (1 atoms): 9 s on 16 vCPUs (AMD EPYC).", "RPBE single point of the guest in the perfect crystal, in our DFT code (145 atoms): 58 s on one H200.", "RPBE single point of the perfect supercell, in our DFT code (144 atoms): 38 s on one H200.", "r²SCAN single point of the bicrystal with its guests, in our DFT code (276 atoms): 154 s on one H200.", "r²SCAN single points of the grains' perfect crystals, in our DFT code (1 atoms): 15 s on one H100.", "PBEsol single point of the bicrystal with its guests, in our DFT code (276 atoms): 77 s on one H200.", "PBEsol single points of the grains' perfect crystals, in our DFT code (1 atoms): 26 s on one H200.", "RPBE single point of the bicrystal with its guests, in our DFT code (276 atoms): 86 s on one H200.", "RPBE single points of the grains' perfect crystals, in our DFT code (1 atoms): 10 s on one H200.", "r²SCAN single point of the bicrystal, in our DFT code (274 atoms): 152 s on one H200.", "PBEsol single point of the bicrystal, in our DFT code (274 atoms): 77 s on one H200.", "RPBE single point of the bicrystal, in our DFT code (274 atoms): 82 s on one H200.", "r²SCAN transmission in our DFT code, 2 runs (410 to 411 atoms): 472 to 498 s each on one H200.", "PBEsol transmission in our DFT code, 2 runs (410 to 411 atoms): 426 to 430 s each on one H200.", "LAK transmission in our DFT code, 2 runs (410 to 411 atoms): 513 to 532 s each on one H200.", "r²SCAN relaxation of the boundary with its guests taken out again, in our DFT code (274 atoms): 32 s on one H200."]}